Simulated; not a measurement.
{"series": "Ions by the loss of X from InFX, in the gas", "what_changes": "the ligand X", "about": "These values are gathered from the members' own records, and the series may have further members that aren't given here. A pair of members is compared in the methods that have both. The methods disagree on it if two put it in opposite orders, each by more than any stated margin, and it's otherwise too close to tell if one is within that margin. Signs are counted likewise. A percentage is null where the mean size is within the margin. Agreement between methods doesn't show that they're right.", "quantities": [{"quantity": "the threshold at 0 K of dissociative attachment, with the electron on what is lost, in eV", "methods_and_checks": ["A threshold is the least energy that an electron has to bring for the parts at rest, with no barrier or resonance calculated, and a negative one means that the step gives out energy. Single points in PySCF, in a triple-zeta basis with diffuse functions (quadruple zeta for CCSD(T)), on ωB97X-D3(BJ) structures, with a shared spin–orbit shift and, unless the value is vertical, zero-point energy. A member may never have been made. Each ion has the lowest form that any start reached. Other isomers weren't searched for, and may lie lower. Thresholds of attachment aren't checked against measurements."], "members": [{"member": "e⁻ + InHF → InF + H⁻ (X = H)", "ωB97M-V": -0.05, "PBE0-D3(BJ)": 0.12, "r²SCAN-D4": 0.17, "B2GP-PLYP-D3(BJ)": 0.05, "CCSD(T)": -0.09}, {"member": "e⁻ + InMeF → InF + CH3⁻ (X = Me)", "ωB97M-V": 0.46, "PBE0-D3(BJ)": 0.62, "r²SCAN-D4": 0.63, "B2GP-PLYP-D3(BJ)": 0.46, "CCSD(T)": 0.38}, {"member": "e⁻ + InF2 → InF + F⁻ (X = F)", "ωB97M-V": -0.78, "PBE0-D3(BJ)": -0.69, "r²SCAN-D4": -0.53, "B2GP-PLYP-D3(BJ)": -0.9, "CCSD(T)": -0.84}, {"member": "e⁻ + InFCl → InF + Cl⁻ (X = Cl)", "ωB97M-V": -1.85, "PBE0-D3(BJ)": -1.72, "r²SCAN-D4": -1.64, "B2GP-PLYP-D3(BJ)": -1.88, "CCSD(T)": -1.89}, {"member": "e⁻ + InFBr → InF + Br⁻ (X = Br)", "ωB97M-V": -2.03, "PBE0-D3(BJ)": -1.89, "r²SCAN-D4": -1.83, "B2GP-PLYP-D3(BJ)": -2.02, "CCSD(T)": -2.1}, {"member": "e⁻ + InFI → InF + I⁻ (X = I)", "ωB97M-V": -2.26, "PBE0-D3(BJ)": -2.11, "r²SCAN-D4": -2.06, "B2GP-PLYP-D3(BJ)": -2.17, "CCSD(T)": -2.32}, {"member": "e⁻ + InF(NH2) → InF + NH2⁻ (X = NH2, amido)", "ωB97M-V": 0.15, "PBE0-D3(BJ)": 0.29, "r²SCAN-D4": 0.35, "B2GP-PLYP-D3(BJ)": 0.1, "CCSD(T)": 0.05}, {"member": "e⁻ + InF(OH) → InF + OH⁻ (X = OH, hydroxo)", "ωB97M-V": -0.22, "PBE0-D3(BJ)": -0.09, "r²SCAN-D4": 0.02, "B2GP-PLYP-D3(BJ)": -0.31, "CCSD(T)": -0.31}], "agreement": {"margin": 0.05, "all methods": {"on_each_member's_sign": {"agree": 5, "disagree": 1, "too_close_to_tell": 2}, "on_each_pair's_order": {"agree": 27, "disagree": 0, "too_close_to_tell": 1}}, "PBE0-D3(BJ) against ωB97M-V": {"on_each_member's_sign": {"agree": 7, "disagree": 0, "too_close_to_tell": 1}, "on_each_pair's_order": {"agree": 28, "disagree": 0}, "mean_difference": 0.139, "mean_absolute_difference_as_percent_of_the_mean_size": 14.2, "mean_absolute_difference_in_changes_between_members_as_percent_of_their_mean_size": 2.1}, "r²SCAN-D4 against ωB97M-V": {"on_each_member's_sign": {"agree": 6, "disagree": 0, "too_close_to_tell": 2}, "on_each_pair's_order": {"agree": 28, "disagree": 0}, "mean_difference": 0.211, "mean_absolute_difference_as_percent_of_the_mean_size": 21.7, "mean_absolute_difference_in_changes_between_members_as_percent_of_their_mean_size": 2.3}, "B2GP-PLYP-D3(BJ) against ωB97M-V": {"on_each_member's_sign": {"agree": 7, "disagree": 0, "too_close_to_tell": 1}, "on_each_pair's_order": {"agree": 27, "disagree": 0, "too_close_to_tell": 1}, "mean_difference": -0.0113, "mean_absolute_difference_as_percent_of_the_mean_size": 6.3, "mean_absolute_difference_in_changes_between_members_as_percent_of_their_mean_size": 7.4}, "CCSD(T) against ωB97M-V": {"on_each_member's_sign": {"agree": 6, "disagree": 0, "too_close_to_tell": 2}, "on_each_pair's_order": {"agree": 28, "disagree": 0}, "mean_difference": -0.0675, "mean_absolute_difference_as_percent_of_the_mean_size": 6.9, "mean_absolute_difference_in_changes_between_members_as_percent_of_their_mean_size": 2.1}}}, {"quantity": "the threshold at 0 K of dissociative ionisation, in eV", "methods_and_checks": ["A threshold is the least energy that an electron has to bring for the parts at rest, with no barrier or resonance calculated, and a negative one means that the step gives out energy. Single points in PySCF, in a triple-zeta basis with diffuse functions (quadruple zeta for CCSD(T)), on ωB97X-D3(BJ) structures, with a shared spin–orbit shift and, unless the value is vertical, zero-point energy. A member may never have been made. Each ion has the lowest form that any start reached. Other isomers weren't searched for, and may lie lower. The check that follows covers only the members that are marked as within it. On 16 measured thresholds of dissociative ionisation (of halomethanes, three hydrides and three carbonyls), ωB97M-V is off by a mean of 0.25 eV (2.1%), which passes the limit of 3% that was set beforehand, as do its trends."], "members": [{"member": "e⁻ + InHF → InF⁺ + H + 2 e⁻ (X = H)", "ωB97M-V": 10.72, "PBE0-D3(BJ)": 10.61, "r²SCAN-D4": 10.72, "B2GP-PLYP-D3(BJ)": 10.62, "CCSD(T)": 10.71}, {"member": "e⁻ + InMeF → InF⁺ + CH3 + 2 e⁻ (X = Me)", "ωB97M-V": 10.52, "PBE0-D3(BJ)": 10.45, "r²SCAN-D4": 10.38, "B2GP-PLYP-D3(BJ)": 10.47, "CCSD(T)": 10.51}, {"member": "e⁻ + InF2 → InF⁺ + F + 2 e⁻ (X = F)", "ωB97M-V": 12.56, "PBE0-D3(BJ)": 12.44, "r²SCAN-D4": 12.64, "B2GP-PLYP-D3(BJ)": 12.51, "CCSD(T)": 12.58}, {"member": "e⁻ + InFCl → InF⁺ + Cl + 2 e⁻ (X = Cl)", "ωB97M-V": 11.74, "PBE0-D3(BJ)": 11.71, "r²SCAN-D4": 11.81, "B2GP-PLYP-D3(BJ)": 11.69, "CCSD(T)": 11.71}, {"member": "e⁻ + InFBr → InF⁺ + Br + 2 e⁻ (X = Br)", "ωB97M-V": 11.2, "PBE0-D3(BJ)": 11.28, "r²SCAN-D4": 11.38, "B2GP-PLYP-D3(BJ)": 11.27, "CCSD(T)": 11.24}, {"member": "e⁻ + InFI → InF⁺ + I + 2 e⁻ (X = I)", "ωB97M-V": 10.66, "PBE0-D3(BJ)": 10.77, "r²SCAN-D4": 10.82, "B2GP-PLYP-D3(BJ)": 10.8, "CCSD(T)": 10.7}, {"member": "e⁻ + InF(NH2) → InF⁺ + NH2 + 2 e⁻ (X = NH2, amido)", "ωB97M-V": 10.82, "PBE0-D3(BJ)": 10.74, "r²SCAN-D4": 10.76, "B2GP-PLYP-D3(BJ)": 10.81, "CCSD(T)": 10.85}, {"member": "e⁻ + InF(OH) → InF⁺ + OH + 2 e⁻ (X = OH, hydroxo)", "ωB97M-V": 11.49, "PBE0-D3(BJ)": 11.4, "r²SCAN-D4": 11.51, "B2GP-PLYP-D3(BJ)": 11.49, "CCSD(T)": 11.54}], "agreement": {"margin": 0.05, "all methods": {"on_each_member's_sign": {"agree": 8, "disagree": 0}, "on_each_pair's_order": {"agree": 25, "disagree": 2, "too_close_to_tell": 1}}, "PBE0-D3(BJ) against ωB97M-V": {"on_each_member's_sign": {"agree": 8, "disagree": 0}, "on_each_pair's_order": {"agree": 26, "disagree": 1, "too_close_to_tell": 1}, "mean_difference": -0.0388, "mean_absolute_difference_as_percent_of_the_mean_size": 0.8, "mean_absolute_difference_in_changes_between_members_as_percent_of_their_mean_size": 12.3}, "r²SCAN-D4 against ωB97M-V": {"on_each_member's_sign": {"agree": 8, "disagree": 0}, "on_each_pair's_order": {"agree": 25, "disagree": 2, "too_close_to_tell": 1}, "mean_difference": 0.0388, "mean_absolute_difference_as_percent_of_the_mean_size": 0.8, "mean_absolute_difference_in_changes_between_members_as_percent_of_their_mean_size": 16.2}, "B2GP-PLYP-D3(BJ) against ωB97M-V": {"on_each_member's_sign": {"agree": 8, "disagree": 0}, "on_each_pair's_order": {"agree": 26, "disagree": 1, "too_close_to_tell": 1}, "mean_difference": -0.00625, "mean_absolute_difference_as_percent_of_the_mean_size": 0.5, "mean_absolute_difference_in_changes_between_members_as_percent_of_their_mean_size": 11.0}, "CCSD(T) against ωB97M-V": {"on_each_member's_sign": {"agree": 8, "disagree": 0}, "on_each_pair's_order": {"agree": 27, "disagree": 0, "too_close_to_tell": 1}, "mean_difference": 0.0162, "mean_absolute_difference_as_percent_of_the_mean_size": 0.3, "mean_absolute_difference_in_changes_between_members_as_percent_of_their_mean_size": 4.3}}}, {"quantity": "the threshold at 0 K of dissociative attachment, with the electron on what remains, in eV", "methods_and_checks": ["A threshold is the least energy that an electron has to bring for the parts at rest, with no barrier or resonance calculated, and a negative one means that the step gives out energy. Single points in PySCF, in a triple-zeta basis with diffuse functions (quadruple zeta for CCSD(T)), on ωB97X-D3(BJ) structures, with a shared spin–orbit shift and, unless the value is vertical, zero-point energy. A member may never have been made. Each ion has the lowest form that any start reached. Other isomers weren't searched for, and may lie lower. Thresholds of attachment aren't checked against measurements."], "members": [{"member": "e⁻ + InHF → InF⁻ + H (X = H)", "ωB97M-V": 0.53, "PBE0-D3(BJ)": 0.41, "r²SCAN-D4": 0.51, "B2GP-PLYP-D3(BJ)": 0.39, "CCSD(T)": 0.44}, {"member": "e⁻ + InMeF → InF⁻ + CH3 (X = Me)", "ωB97M-V": 0.32, "PBE0-D3(BJ)": 0.25, "r²SCAN-D4": 0.16, "B2GP-PLYP-D3(BJ)": 0.24, "CCSD(T)": 0.24}, {"member": "e⁻ + InF2 → InF⁻ + F (X = F)", "ωB97M-V": 2.37, "PBE0-D3(BJ)": 2.24, "r²SCAN-D4": 2.42, "B2GP-PLYP-D3(BJ)": 2.28, "CCSD(T)": 2.3}, {"member": "e⁻ + InFCl → InF⁻ + Cl (X = Cl)", "ωB97M-V": 1.55, "PBE0-D3(BJ)": 1.51, "r²SCAN-D4": 1.59, "B2GP-PLYP-D3(BJ)": 1.46, "CCSD(T)": 1.43}, {"member": "e⁻ + InFBr → InF⁻ + Br (X = Br)", "ωB97M-V": 1.01, "PBE0-D3(BJ)": 1.08, "r²SCAN-D4": 1.16, "B2GP-PLYP-D3(BJ)": 1.04, "CCSD(T)": 0.97}, {"member": "e⁻ + InFI → InF⁻ + I (X = I)", "ωB97M-V": 0.47, "PBE0-D3(BJ)": 0.57, "r²SCAN-D4": 0.6, "B2GP-PLYP-D3(BJ)": 0.57, "CCSD(T)": 0.42}, {"member": "e⁻ + InF(NH2) → InF⁻ + NH2 (X = NH2, amido)", "ωB97M-V": 0.63, "PBE0-D3(BJ)": 0.55, "r²SCAN-D4": 0.54, "B2GP-PLYP-D3(BJ)": 0.58, "CCSD(T)": 0.57}, {"member": "e⁻ + InF(OH) → InF⁻ + OH (X = OH, hydroxo)", "ωB97M-V": 1.3, "PBE0-D3(BJ)": 1.2, "r²SCAN-D4": 1.29, "B2GP-PLYP-D3(BJ)": 1.26, "CCSD(T)": 1.26}], "agreement": {"margin": 0.05, "all methods": {"on_each_member's_sign": {"agree": 8, "disagree": 0}, "on_each_pair's_order": {"agree": 25, "disagree": 2, "too_close_to_tell": 1}}, "PBE0-D3(BJ) against ωB97M-V": {"on_each_member's_sign": {"agree": 8, "disagree": 0}, "on_each_pair's_order": {"agree": 26, "disagree": 1, "too_close_to_tell": 1}, "mean_difference": -0.0462, "mean_absolute_difference_as_percent_of_the_mean_size": 8.7, "mean_absolute_difference_in_changes_between_members_as_percent_of_their_mean_size": 12.3}, "r²SCAN-D4 against ωB97M-V": {"on_each_member's_sign": {"agree": 8, "disagree": 0}, "on_each_pair's_order": {"agree": 25, "disagree": 2, "too_close_to_tell": 1}, "mean_difference": 0.0112, "mean_absolute_difference_as_percent_of_the_mean_size": 7.9, "mean_absolute_difference_in_changes_between_members_as_percent_of_their_mean_size": 15.7}, "B2GP-PLYP-D3(BJ) against ωB97M-V": {"on_each_member's_sign": {"agree": 8, "disagree": 0}, "on_each_pair's_order": {"agree": 26, "disagree": 1, "too_close_to_tell": 1}, "mean_difference": -0.045, "mean_absolute_difference_as_percent_of_the_mean_size": 7.6, "mean_absolute_difference_in_changes_between_members_as_percent_of_their_mean_size": 11.0}, "CCSD(T) against ωB97M-V": {"on_each_member's_sign": {"agree": 8, "disagree": 0}, "on_each_pair's_order": {"agree": 27, "disagree": 0, "too_close_to_tell": 1}, "mean_difference": -0.0688, "mean_absolute_difference_as_percent_of_the_mean_size": 6.7, "mean_absolute_difference_in_changes_between_members_as_percent_of_their_mean_size": 4.1}}}]}